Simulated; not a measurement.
{"formula": "Sr2MgAu4Zn3", "space_group": "P-4m2", "property": "Bader charges", "method": {"name": "r²SCAN, with Bader's analysis of the density", "program": "our DFT code", "known_error": "In our tests on over 100 crystals, our DFT code's and VASP's mean charges of an element differed by 0.01 e in the median, and by about 0.3 e at most, in perchlorates, where our DFT code's match a calculation with all the electrons."}, "notes": ["Sites are numbered by element in the order of the structure's list, and are given only where an element's atoms differ by 0.05 e or more.", "A Bader charge is not an oxidation state: in a salt it's usually smaller, and in an alloy it also counts how the atoms share the space.", "Our own script averages the atoms' charges, and gives any maximum of the density on a bond between two like atoms of a non-metal or metalloid to those atoms.", "Electrons between the atoms, as in an electride, count as an atom's unless the density has a maximum there.", "The values leave out spin–orbit coupling."], "structure": {"cell": {"a": 4.517, "c": 10.703}, "sites": [["Sr", "2g", 0, 0.5, 0.2641], ["Mg", "1a", 0, 0, 0], ["Au", "1c", 0.5, 0.5, 0.5], ["Au", "1d", 0, 0, 0.5], ["Au", "2g", 0, 0.5, 0.8619], ["Zn", "1b", 0.5, 0.5, 0], ["Zn", "2g", 0, 0.5, 0.622]], "relaxed_in": "r²SCAN", "starting_structure": "a calculated one from the Alexandria database"}, "values": {"mean_charges_e": {"Sr": 1.45, "Mg": 1.48, "Au": -1.26, "Zn": 0.22}, "charges_of_unlike_sites_e": {"Au1": -0.84, "Au2": -0.84, "Au3": -1.68, "Zn1": 0.12, "Zn2": 0.27}, "mean_basin_volumes_Å3": {"Sr": 19.5, "Mg": 7.4, "Au": 30.6, "Zn": 16.5}}, "ground_state": {"method": "r²SCAN", "program": "our DFT code", "energy_above_hull_meV_per_atom": 21, "magnetic_order": "none"}, "run_times": {"this_property": ["Our DFT code, r²SCAN single point with Bader charges (10 atoms, 384 k-points): 47 s on 4 vCPUs (AMD EPYC)."]}}